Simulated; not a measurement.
{"formula": "La5GaBi2", "space_group": "Pbam", "property": "electric field gradients and quadrupole couplings", "method": {"name": "r²SCAN+rVV10", "program": "dft", "known_error": "In our tests on 74 crystals, none a known magnet or with a U, 83 quadrupole couplings lay typically 10% from the measured ones, but small ones can be far off, and in four salts with nearly degenerate d orbitals Fe's Mössbauer splittings were mostly 1.6 to 3 times too large."}, "notes": ["The gradients are for atoms at rest. Vzz is the tensor's principal value of largest size. A coupling is the size of eQVzz/h, for the isotope's tabulated quadrupole moment Q (Stone, IAEA, INDC(NDS)-0833, 2021, and for Bi arXiv:2503.19488). A site's number counts its element's sites in the structure's order. The gradients are calculated with harder PAW data than usual, which can change the gradients at elements other than Bi by about a tenth.", "Spin–orbit coupling is left out, which can move the gradients at and beside Bi. In our tests it moved some heavy elements' by next to nothing, and Bi's in Bi₂Se₃ by over half.", "At La1, La2, La3 and Ga, a coarser mesh of k-points may change the gradient by up to a quarter, or by 0.04 × 10²¹ V/m² where it is small.", "The gradients are those of the magnetic state, whose order, uneven filling of the orbitals or slight distortion can give a site a gradient or an asymmetry that the structure's symmetry forbids. Where it makes a site's atoms differ, the largest is given. An NQR line leaves out the hyperfine field of that order, which would split it.", "The remaining notes are on the crystal's structure and ground state.", "r²SCAN+rVV10 can give a metal moments that are too large, or that the real one lacks, and can choose the wrong order."], "caution": "Some of these results are doubtful; see the notes after them.", "values": {"sites": {"La1": {"Vzz_1e21_V_per_m2": 17.1, "asymmetry": 0.58, "isotope": "139La", "quadrupole_coupling_size_MHz": 85.2, "highest_NQR_line_MHz": 17.6}, "La2": {"Vzz_1e21_V_per_m2": -1.5, "asymmetry": 0.35, "isotope": "139La", "quadrupole_coupling_size_MHz": 7.49, "highest_NQR_line_MHz": 1.59}, "La3": {"Vzz_1e21_V_per_m2": 4.42, "asymmetry": 0.97, "isotope": "139La", "quadrupole_coupling_size_MHz": 22.0, "highest_NQR_line_MHz": 4.23}, "Ga": {"Vzz_1e21_V_per_m2": 4.77, "asymmetry": 0.7, "isotope": "69Ga", "quadrupole_coupling_size_MHz": 19.7, "highest_NQR_line_MHz": 10.6}, "Bi": {"Vzz_1e21_V_per_m2": -8.34, "asymmetry": 0.31, "Vzz_axis": "along c", "isotope": "209Bi", "quadrupole_coupling_size_MHz": 85.1, "highest_NQR_line_MHz": 14.1}}}, "structure": {"cell": {"a": 8.513, "b": 13.136, "c": 4.782}, "sites": [["La", "2a", 0, 0, 0], ["La", "4g", 0.1408, 0.2922, 0], ["La", "4h", 0.2039, 0.564, 0.5], ["Ga", "2c", 0, 0.5, 0], ["Bi", "4h", 0.0827, 0.8252, 0.5]], "relaxed_in": "r²SCAN+rVV10", "starting_structure": "a calculated one from the Alexandria database"}, "ground_state": {"method": "r²SCAN+rVV10", "program": "dft", "energy_above_hull_meV_per_atom": 7, "magnetic_order": "ferromagnetic", "kind_of_order_is_decided_in_this_method": false}, "notes_on_the_results": {"notes": ["By Löwdin's projections, Bi's p orbital along the axis of Vzz holds 1.27 electrons, and the two across it 1.26 each on average. These counts move charge from anions to cations, so they compare only between sites with like neighbours, and to about 0.03 electron. In our tests an imbalance of under 0.2 electron followed the gradient poorly.", "Where the asymmetry is near 1, Vzz's sign and axis say little.", "The remaining notes are on the crystal's structure and ground state.", "The magnetic order is undecided, since the lowest states are too close to rank with confidence."]}, "run_times": {"this_property": ["r²SCAN+rVV10 single point with electric field gradients, with its SCF unconverged, 4 runs (16 atoms, spin-polarised, 800 eV cutoff): from 20 min (180 k-points) to 70 min (352 k-points) on 16 vCPUs (AMD EPYC), summing to 2.7 h.", "r²SCAN+rVV10 single point with electric field gradients, 2 runs (16 atoms, spin-polarised, 800 eV cutoff): 17 min (352 k-points) and 19 min (180 k-points) on 32 vCPUs.", "r²SCAN+rVV10 single point (16 atoms, 180 k-points, spin-polarised): 3.4 min on 16 vCPUs (AMD EPYC).", "Together these used 64 vCPU-hours."]}}